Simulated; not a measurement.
{"formula": "CuGaO2", "space_group": "P6_3/mmc", "property": "Seebeck coefficient against doping and temperature", "of": {"carriers": "electrons"}, "method": {"name": "Boltzmann equation at a constant relaxation time, on HSE06's bands with spin–orbit coupling, as our own script fitted them to its levels and r²SCAN's", "program": "The DFT code and BoltzTraP2 26.3.1", "known_error": "In our only tests with gaps over 1 eV in r²SCAN, on three oxides and TiCoSb, whose gaps reach 2.2 eV, it fell short of all 14 measured coefficients, typically by a third. Our checks add no k-points between the lines that a note describes, so a value can occasionally be off by several times what they show, above all where many bands cross near an edge, as in a supercell."}, "notes": ["Each mass is that of one parabolic band with as many electrons and the same conductivity or Seebeck coefficient.", "The values without an axis are for grains of all orientations side by side.", "While one sign of carrier conducts, the coefficient depends on how the relaxation time changes with energy, and not on its length. The second set of values has scattering in proportion to the density of states, which in doped crystals missed measurements by more, nearly always falling short, and sometimes had the wrong sign.", "The highest power factor is sought among the dopings of 10¹⁷ to 10²¹ per cm³ that give the coefficient the carriers' own sign, and leave the Fermi level within 0.5 eV of the gap.", "Doping only moves the Fermi level in the static crystal's bands, which is crude at 10²¹ per cm³. Phonon drag and polarons are left out, and whether the crystal can be so doped or so heated isn't calculated.", "The remaining notes are on the crystal's structure and ground state.", "r²SCAN puts Cu's and Ag's filled d levels too high, so such a compound's gap is typically 0.8 to 1.5 eV too narrow, and can close."], "values": {"net_doping_per_cm3": [1e+18, 1e+19, 1e+20, 1e+21], "seebeck_coefficient_microvolt_per_K": {"300 K": [-398, -208, -66, null], "600 K": [-488, -293, -120, null], "900 K": [-542, -345, -162, null]}, "seebeck_coefficient_with_scattering_by_density_of_states_microvolt_per_K": {"300 K": [-352, -167, null, null], "600 K": [-441, -247, -85, null], "900 K": [-493, -297, -120, null]}, "seebeck_coefficient_by_axis_microvolt_per_K": {"a": {"300 K": [-397, -207, -65, null], "600 K": [-487, -292, -119, null], "900 K": [-540, -343, -160, null]}, "c": {"300 K": [-399, null, null, null], "600 K": [-490, -295, -122, null], "900 K": [-545, -348, -165, null]}}, "conductivity_over_relaxation_time_1e18_per_ohm_m_s": {"300 K": [0.059, 0.59, 5.7, null], "600 K": [0.058, 0.57, 5.6, null], "900 K": [0.056, 0.56, 5.5, null]}, "conductivity_over_relaxation_time_by_axis_1e18_per_ohm_m_s": {"a": {"300 K": [0.053, 0.52, 5.0, null], "600 K": [0.051, 0.51, 4.9, null], "900 K": [0.049, 0.49, 4.8, null]}, "c": {"300 K": [0.072, null, 7.0, null], "600 K": [0.071, 0.71, 6.9, null], "900 K": [0.07, 0.7, 6.9, null]}}, "fermi_level_above_the_conduction_band_bottom_eV": {"300 K": [-0.05, 0.02, 0.16, null], "600 K": [-0.16, -0.04, 0.14, null], "900 K": [-0.29, -0.11, 0.12, null]}, "conductivity_mass_in_electron_masses": {"300 K": [0.48, 0.48, 0.5, null], "600 K": [0.49, 0.49, 0.51, null], "900 K": [0.5, 0.5, 0.52, null]}, "seebeck_mass_in_electron_masses": {"300 K": [0.47, 0.48, 0.48, null], "600 K": [0.48, 0.48, 0.49, null], "900 K": [0.49, 0.49, 0.49, null]}, "highest_power_factor_over_relaxation_time_1e10_W_per_m_K2_s": {"300 K": 2.9, "600 K": 8.1, "900 K": null}, "doping_at_that_power_factor_per_cm3": {"300 K": 3e+19, "600 K": 8e+19, "900 K": null}, "seebeck_coefficient_at_that_power_factor_microvolt_per_K": {"300 K": -131, "600 K": -132, "900 K": null}, "gap_of_these_bands_eV": 2.44}, "structure": {"cell": {"a": 2.966, "c": 11.432}, "sites": [["Cu", "2c", "1/3", "2/3", 0.25], ["Ga", "2a", 0, 0, 0], ["O", "4f", "1/3", "2/3", 0.0882]], "relaxed_in": "r²SCAN", "starting_structure": "a calculated one from the Alexandria database"}, "ground_state": {"method": "r²SCAN", "program": "dft", "energy_above_hull_meV_per_atom": 0, "magnetic_order": "none"}, "notes_on_the_results": {"notes": ["The bands are r²SCAN's, corrected by a fit to HSE06's own levels at 44 k-points. Near the edges the fit misses a point that is left out of it by about 2 meV, on average.", "The bands have a gap of 2.44 eV, against a gap of 1.31 eV in r²SCAN with spin–orbit coupling.", "Within 0.3 eV of their bottom, the conduction bands have minima at Γ (one valley).", "The sums count the calculated bands' states within 1.2 eV of the band edges, with BoltzTraP2's limit on the Fermi function's argument (fd._FD_XMAX) set to 60. For the second set, our script finds the mean squared velocity at each energy in bins of 0.005 meV, on up to eight randomly shifted k-meshes.", "BoltzTraP2 interpolated the bands from 372 k-points that symmetry leaves distinct, and misses further points near the edges by about 1 meV. The crystal's lattice planes lie up to 11.4 Å apart, so each k-point near a band edge was put on a line of 16 across the zone, at right angles to those planes. As a check, the sums were repeated with lines of half as many, and with a Fourier series that is smoother from one line to the next, each time with other random shifts. That changes the given tables of Seebeck coefficients and conductivities by 5% or less, with a coefficient's size taken as at least 86 μV/K and at most 500. Any that it changes by over 5%, or doesn't give, is null, as is an axis's coefficient wherever its conductivity is. So is any mass or power factor that rests on one, or itself changes by over 10%, or whose best doping isn't settled.", "A Seebeck coefficient is also null where the Fermi level would lie over 0.5 eV beyond the gap, which wasn't calculated."]}, "run_times": {"this_property": ["r²SCAN+SOC single point with band energies, 2 runs (8 atoms, 128 k-points): 8 s (bands at 63 k-points) and 16 s (bands at 145 k-points) on 16 vCPUs (AMD EPYC).", "r²SCAN+SOC single point with band energies, 2 runs (8 atoms, 128 k-points): 14 s (bands at 14 k-points) and 14 s (bands at 22 k-points) on 4 vCPUs (AMD EPYC).", "Gaussian-process model of a hybrid's correction to the bands, 3 runs: 1 to 2 s each on 4 vCPUs (AMD EPYC), summing to 5 s.", "HSE06+SOC single point with band energies, 2 runs (8 atoms, 72 k-points, light settings): 41 s (bands at 12 k-points) and 56 s (bands at 18 k-points) on 16 vCPUs (AMD EPYC).", "r²SCAN+SOC single point with band energies, 2 runs (8 atoms, 128 k-points, bands at 98 k-points): 37 to 41 s each on 16 vCPUs (Intel Xeon).", "BoltzTraP2, band interpolation and Boltzmann transport, 3 runs (8 atoms, 5 bands): from 9 s (216 irreducible k-points) to 21 s (372 irreducible k-points) on 4 vCPUs (AMD EPYC), summing to 46 s.", "BoltzTraP2, band interpolation and search for valleys (8 atoms, 5 bands, 182 irreducible k-points): 3 s on 4 vCPUs (AMD EPYC).", "Together these used 59 vCPU-minutes."]}}